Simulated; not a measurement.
{"formula": "PtSb2", "space_group": "Pa-3", "property": "the gap, split-off energies, and Rashba and valley splittings of an insulator", "method": {"name": "a study of the band edges with spin–orbit coupling, starting from the crystal as relaxed in HSE06", "program": "dft", "settings": {"functional": "r2SCAN"}, "run_in": "r²SCAN with spin–orbit coupling", "as_run": ["The DFT code calculated the crystal again in r²SCAN with spin–orbit coupling, self-consistently and with no atom moved."], "in_general": "The DFT code finds the band edges self-consistently with spin–orbit coupling, on the ground state's structure. A Rashba or other linear coefficient is half the slope at which the spins' branches part, from where time reversal joins them. In r²SCAN, split-off energies lie typically 5% under the measurements in Carrier and Wei (arXiv:cond-mat/0403409). One giant Rashba splitting matches Sakano's photoemission (arXiv:1205.3005). The gaps are too narrow. The DFT code gives the levels and spins. Our own scripts take their differences and slopes, and take the crystal field out of a split-off energy by Hopfield's model."}, "notes": ["The DFT code calculated the crystal again in r²SCAN with spin–orbit coupling, self-consistently and with no atom moved.", "The crystal has an inversion, which with time reversal keeps every level twofold, so no band's spins are split."], "structure": {"cell": {"a": 6.464}, "sites": [["Pt", "4a", 0, 0, 0], ["Sb", "8c", 0.3755, 0.3755, 0.3755]], "relaxed_in": "HSE06", "starting_structure": "a measured one from the Crystallography Open Database"}, "values": {"band_gap_with_spin–orbit_coupling_in_r²SCAN_in_eV": 0.07, "split-off_energy_of_the_valence_edge_in_r²SCAN_in_eV": null, "spin_splitting_at_the_valence_edge_in_r²SCAN_in_meV": 0, "linear_coefficient_of_the_valence_edge's_spin_splitting_in_r²SCAN_in_eV_Å": 0, "share_of_Rashba's_pattern_in_the_valence_edge's_spins_in_r²SCAN_in_%": 0, "share_of_the_valence_edge's_spins_on_one_axis_in_r²SCAN_in_%": null, "overall_share_of_the_valence_edge's_spins_on_one_axis_in_r²SCAN_in_%": null, "split-off_energy_of_the_conduction_edge_in_r²SCAN_in_eV": null, "spin_splitting_at_the_conduction_edge_in_r²SCAN_in_meV": 0, "linear_coefficient_of_the_conduction_edge's_spin_splitting_in_r²SCAN_in_eV_Å": 0, "share_of_Rashba's_pattern_in_the_conduction_edge's_spins_in_r²SCAN_in_%": 0, "share_of_the_conduction_edge's_spins_on_one_axis_in_r²SCAN_in_%": null, "overall_share_of_the_conduction_edge's_spins_on_one_axis_in_r²SCAN_in_%": null, "valley_splitting_of_the_valence_edge_in_r²SCAN_in_meV": 0}, "notes_on_the_results": {"notes": ["Band gap with the coupling: 0.07 eV, indirect, from a point near k = (0.23, 0, 0) to R, against none without it. Here k is in the reciprocal axes of the conventional cell.", "Without the coupling, neither edge is a threefold level that lies clear of the other bands, so no split-off energy is given."]}, "run_times": {"this_calculation": ["r²SCAN single point, 2 runs (12 atoms): 4 s (32 k-points) and 7 s (128 k-points) on 4 vCPUs (Intel Xeon).", "r²SCAN+SOC single point with band energies (12 atoms, 5×5×5 k-mesh, with a search for the band edges over many further k-points): 8.4 min on 16 vCPUs (Intel Xeon).", "Together these used 2.3 vCPU-hours."]}}